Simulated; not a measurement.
{"material": "HfO2 with Gd on 6.25% of the cation sites, Si on 3.12% of the cation sites and compensating vacancies on 1.56% of the O sites, stress-free", "series": ["Fluorite oxides with 2 Gd on cation sites, 1 Si on cation sites and 1 anion vacancy, in a cell of 32 formula units, stress-free: the host changes", "HfO2 with 2 X on cation sites, 1 Si on cation sites and 1 anion vacancy, in a cell of 32 formula units, stress-free: the element X changes", "HfO2 with 2 Gd on cation sites, 1 X on cation sites and 1 anion vacancy, in a cell of 32 formula units, stress-free: the element X changes", "HfO2 with 2n Gd on cation sites, n Si on cation sites and n anion vacancies, in a cell of 32 formula units, stress-free: the number n changes"], "method": "Plane-wave PAW DFT in our DFT code, with static nuclei, in a neutral periodic cell of 32 formula units, Hf29Gd2SiO63. Structures were searched with the learned potential PET-MAD, which also proposed the steps, and relaxed on r²SCAN+rVV10's forces at the k-point (¼, ¼, ¼). Values in r²SCAN, PBEsol and LDA are each relaxed again in that functional, on its own lattice, and HSE06's are single points on the r²SCAN+rVV10 structures. Energies, gaps and charges are taken on four k-points that include Γ, after a search for lower electronic states, which also tries spin in the main method, and in the others if the gap is narrow. A gap is between the last filled and the first empty level there, a defect's included. The smooth cutoff is centred at 570 eV, or 510 eV in HSE06. The cell's edges are free and its angles held. The polar phase's long axis is a, its polar and spacer layers alternate along b, and its polar axis is c. Space groups are those of the pure oxides. The starting state was tested for a plateau by relaxing its atoms further, towards 0.001 eV/Å, and then its cell if they moved, and any fall of over 0.5 meV per formula unit was kept. The reversed states and any minimum on a route weren't tested so. The cations are in one fixed quasi-random arrangement. The 4f shell of Gd is held in the core. Coordinations are Hoppe's effective ones, with their weighted bond lengths. The dopants' and vacancies' sites aren't searched again in the reversed state, so it can differ in energy. Uniform reversal is a climbing elastic band on which the rows of anions along c are held in step, as is the ions' net shift along a and b. The atoms are otherwise free. A barrier is its top over the starting state. That top wasn't tested for a second unstable direction, so a lower way may lie beside it. The polarisation is half the charge that a reversal moves along c, by Berry phases. Those phases, and the images' and the reversed state's energies, are at (¼, ¼, ¼). The steepest slope is the field along c at which the band's own path would run downhill throughout. Nothing is relaxed in a field, so it only estimates the intrinsic coercive field. Real films switch by nuclei and moving walls, at lower fields. The free path holds no atoms, and its barrier depends on the cell's size. It was searched with PET-MAD, on which its way between the saddles rests. The other methods have only the saddle that is highest in the main one.", "known_errors": ["The checks against measurements give mean differences, for r²SCAN+rVV10 unless another method is named. Our marks were set beforehand. A value's is in brackets, and changes between compositions or stresses have to be within 50% of their size, with 80% going the right way.", "The polarisation by the tetragonal route, against spontaneous ones inferred from Y-doped HfO2 films: 12% off on 3 values (mark 20%). This met our marks.", "That polarisation, against √3 times the remanent one of (111) HfO2 films with Ce, Y or Zr: 2.1 times as large on 5 values (mark 20%); the changes are 46% off; 2 of 2 go the right way. This missed our marks. A remanent value counts only the part of a film that is polar and switches.", "The steepest slope of a uniform reversal's energy against its polarisation, on the route where it's least, against the coercive fields along c of (111) HfO2 films with Ce, Y or Zr: 7.7 times as large on 5 values (mark 50%). This missed our marks. Films switch by nuclei and moving walls.", "Barriers have no measured values. Other dopants weren't checked, nor the effects of vacancies or strain.", "VASP's r²SCAN+rVV10 differs by 4% on 22 barriers (of 74 meV per formula unit on average).", "In undoped crystals, on 24 barriers (of 106 meV per formula unit on average), the differences from the RPA are 5% for r²SCAN+rVV10, 7% for r²SCAN, 5% for PBEsol, 9% for LDA and 12% for HSE06.", "The free path is searched twice, the second time harder, and the lower sound one is kept. ", "Our DFT code warns that the Berry phases' mesh is coarse, but 2×2×4 k-points changed 15 polarisations by 0.3% at most.", "Another quasi-random arrangement of the dopants changed 48 uniform barriers by 11% on average, and 37 meV per formula unit at most."], "doubts": ["Some of these results are doubtful; see the notes after them."], "starting_state": {"r²SCAN+rVV10": {"a_b_c_A": [5.243, 5.042, 5.072], "volume_per_cation_site_A3": 33.52, "by_element": {"Gd": {"coordination": 6.7, "bond_A": 2.288, "bader_charge_e": 2.21}, "Hf": {"coordination": 6.6, "bond_A": 2.125, "bader_charge_e": 2.73}, "Si": {"coordination": 4.0, "bond_A": 1.678, "bader_charge_e": 3.3}, "O": {"coordination": 3.2, "bond_A": 2.1, "bader_charge_e": -1.38}}, "mean_anion_shifts_from_fluorite_A": {"tetragonal_along_a": 0.338, "polar_along_c": 0.253, "antipolar_along_c": 0.245}}, "gap_eV": {"r²SCAN+rVV10": 4.48, "HSE06": 5.61}}, "uniform_reversal": {"by the tetragonal structure": {"motion": "The threefold oxygens go back through their fluorite sites, and the same layers end polar.", "barrier_meV_per_formula_unit": {"r²SCAN+rVV10": 55.0, "r²SCAN": 53.8, "PBEsol": 52.0, "LDA": 50.2, "HSE06": 52.3}, "polarisation_uC_per_cm2": {"r²SCAN+rVV10": 45.2, "r²SCAN": 43.7, "PBEsol": 46.0, "LDA": 48.0}, "steepest_slope_as_a_field_there_and_back_MV_per_cm": {"r²SCAN+rVV10": [10.4, 7.8], "r²SCAN": [10.5, 8.2], "PBEsol": [10.2, 8.2], "LDA": [9.4, 7.5]}, "reversed_state's_energy_meV_per_formula_unit": {"r²SCAN+rVV10": 36.7, "r²SCAN": 37.4, "PBEsol": 31.3, "LDA": 30.7}, "r²SCAN+rVV10": {"band": "It began as a straight one by the undistorted tetragonal structure, since a band by way of the relaxed tetragonal minimum was higher.", "anions'_mean_travel_against_the_cations_A": 0.492, "effective_charge_of_an_anion_over_that_travel_e": -1.95, "images": {"charge_switched_uC_per_cm2": [0.0, 5.1, 10.8, 17.5, 25.4, 34.5, 46.3, 55.9, 64.8, 73.6, 79.4, 85.2, 90.4], "energy_meV_per_formula_unit": [0.0, 5.3, 17.4, 28.1, 30.6, 25.7, 25.8, 37.4, 49.9, 54.9, 49.6, 40.5, 36.7], "largest_force_left_eV_per_A": 0.08}}, "top": {"r²SCAN+rVV10": {"a_b_c_A": [5.232, 5.07, 5.063], "volume_per_cation_site_A3": 33.58, "by_element": {"Gd": {"coordination": 7.1, "bond_A": 2.317, "bader_charge_e": 2.22}, "Hf": {"coordination": 6.3, "bond_A": 2.119, "bader_charge_e": 2.73}, "Si": {"coordination": 4.0, "bond_A": 1.7, "bader_charge_e": 3.29}, "O": {"coordination": 3.1, "bond_A": 2.099, "bader_charge_e": -1.38}}, "mean_anion_shifts_from_fluorite_A": {"tetragonal_along_a": 0.309, "polar_along_c": -0.141, "antipolar_along_c": -0.132}}, "gap_eV": {"r²SCAN+rVV10": 4.31, "HSE06": 5.43}}}, "with the layers changing roles": {"motion": "The spacer layers turn polar as the polar ones turn into spacers. Halfway is the Pbcn structure, or the tetragonal one where the antipolar shift vanishes.", "barrier_meV_per_formula_unit": {"r²SCAN+rVV10": 101.5, "r²SCAN": 70.9, "PBEsol": 95.8, "HSE06": 61.5}, "HSE06_along_the_band": {"about": "The r²SCAN+rVV10 top is image 6, where the start is 0. HSE06 was run on each inner image whose r²SCAN+rVV10 energy over the start is positive and exceeds 80% of HSE06's at that top, and its highest counts as its top. Its own path wasn't relaxed.", "energy_by_image_meV_per_formula_unit": {"2": 30.6, "3": 54.2, "4": 61.5, "5": 54.7, "6": 46.3, "7": 53.5, "8": 58.1, "9": 55.0, "10": 41.5}}, "another_way": "In r²SCAN+rVV10 this band keeps an antipolar shift halfway, as the Pbcn structure does. A second band to the same state, begun by the tetragonal structure, has a barrier of 46.6 meV per formula unit. So this route's other values aren't for the lowest way to that state. It's also under the other routes' barriers to reversal.", "polarisation_uC_per_cm2": {"r²SCAN+rVV10": 44.2, "r²SCAN": 42.2, "PBEsol": 44.6, "LDA": 47.1}, "steepest_slope_as_a_field_there_and_back_MV_per_cm": {"r²SCAN+rVV10": [14.4, 12.2], "r²SCAN": [14.0, 9.8]}, "reversed_state's_energy_meV_per_formula_unit": {"r²SCAN+rVV10": 23.6, "r²SCAN": 22.0, "PBEsol": 19.8, "LDA": 21.7}, "no_field": "In PBEsol and LDA the band takes another way, or is too irregular for one.", "antipolar_shift_near_halfway_A": {"r²SCAN+rVV10": 0.34, "r²SCAN": 0.35, "PBEsol": 0.33, "LDA": 0.02}, "r²SCAN+rVV10": {"anions'_mean_travel_against_the_cations_A": 0.484, "effective_charge_of_an_anion_over_that_travel_e": -1.94, "images": {"charge_switched_uC_per_cm2": [0.0, 8.9, 21.1, 32.8, 42.2, 47.8, 45.8, 48.6, 54.7, 63.2, 73.5, 83.2, 88.4], "energy_meV_per_formula_unit": [0.0, 11.9, 42.4, 76.3, 95.1, 99.5, 101.5, 99.7, 94.0, 79.4, 55.1, 33.0, 23.6], "largest_force_left_eV_per_A": 0.06}}, "top": {"r²SCAN+rVV10": {"a_b_c_A": [5.614, 4.982, 5.179], "volume_per_cation_site_A3": 36.21, "by_element": {"Gd": {"coordination": 5.8, "bond_A": 2.246, "bader_charge_e": 2.22}, "Hf": {"coordination": 5.7, "bond_A": 2.077, "bader_charge_e": 2.73}, "Si": {"coordination": 4.0, "bond_A": 1.668, "bader_charge_e": 3.31}, "O": {"coordination": 2.7, "bond_A": 2.056, "bader_charge_e": -1.38}}, "mean_anion_shifts_from_fluorite_A": {"tetragonal_along_a": 0.524, "polar_along_c": 0.003, "antipolar_along_c": 0.335}}, "gap_eV": {"r²SCAN+rVV10": 4.74, "HSE06": 5.86}}}, "across the cation planes": {"motion": "The threefold oxygens go on through a plane of cations, by the Pbcm structure. That moves charge the opposite way to the other two routes.", "barrier_meV_per_formula_unit": {"r²SCAN+rVV10": 147.3, "r²SCAN": 160.5, "PBEsol": 144.3, "LDA": 139.0, "HSE06": 175.9}, "polarisation_uC_per_cm2": {"r²SCAN+rVV10": 70.7, "r²SCAN": 71.6, "PBEsol": 70.3, "LDA": 70.3}, "steepest_slope_as_a_field_there_and_back_MV_per_cm": {"r²SCAN+rVV10": [20.2, 22.6], "r²SCAN": [21.1, 23.0], "PBEsol": [20.5, 20.8], "LDA": [21.6, 21.1]}, "reversed_state's_energy_meV_per_formula_unit": {"r²SCAN+rVV10": 12.9, "r²SCAN": 12.0, "PBEsol": 10.9, "LDA": 11.7}, "r²SCAN+rVV10": {"anions'_mean_travel_against_the_cations_A": 0.741, "effective_charge_of_an_anion_over_that_travel_e": -2.03, "images": {"charge_switched_uC_per_cm2": [0.0, 7.1, 16.6, 25.4, 36.9, 54.3, 75.1, 90.4, 104.6, 117.4, 124.8, 133.8, 141.4], "energy_meV_per_formula_unit": [0.0, 17.0, 41.4, 77.7, 108.3, 134.4, 147.4, 139.2, 117.0, 86.9, 52.6, 30.3, 12.9], "largest_force_left_eV_per_A": 0.08}}, "top": {"r²SCAN+rVV10": {"a_b_c_A": [5.245, 4.987, 4.999], "volume_per_cation_site_A3": 32.69, "by_element": {"Gd": {"coordination": 6.8, "bond_A": 2.31, "bader_charge_e": 2.2}, "Hf": {"coordination": 6.3, "bond_A": 2.118, "bader_charge_e": 2.71}, "Si": {"coordination": 4.7, "bond_A": 1.734, "bader_charge_e": 3.31}, "O": {"coordination": 3.0, "bond_A": 2.094, "bader_charge_e": -1.37}}, "mean_anion_shifts_from_fluorite_A": {"tetragonal_along_a": 0.375, "polar_along_c": 0.638, "antipolar_along_c": 0.636}}, "gap_eV": {"r²SCAN+rVV10": 4.21, "HSE06": 5.31}}}}, "easiest_uniform_route": {"r²SCAN+rVV10": "with the layers changing roles", "note": "r²SCAN+rVV10 counts the second band with the layers changing roles. The other methods have only the first bands."}, "lowest_free_path_found": {"search": "PET-MAD relaxed 14 paths, towards 3 reversed states. The one that was kept, by its r²SCAN+rVV10 top, began as the route with the layers changing roles, taken as a moving front. It has 1 high summit in PET-MAD, of which r²SCAN+rVV10 refined 1. No path began from the second, lower band with the layers changing roles, which might have led to a lower one.", "barrier_meV_per_formula_unit": null}, "changes": {"from": "HfO2, stress-free", "the barrier to uniform reversal by the tetragonal structure, in meV per formula unit": {"r²SCAN+rVV10": -30.6, "r²SCAN": -30.8, "PBEsol": -27.8, "LDA": -28.7, "HSE06": -27.9, "methods_agree_on_the_sign": "yes"}, "the barrier to uniform reversal with the layers changing roles, in meV per formula unit": {"r²SCAN+rVV10": 8.7, "r²SCAN": 5.4, "PBEsol": 5.5, "HSE06": 9.5, "methods_agree_on_the_sign": "yes among these, but there is no value in LDA"}, "the barrier to uniform reversal across the cation planes, in meV per formula unit": {"r²SCAN+rVV10": -20.4, "r²SCAN": -21.5, "PBEsol": -26.2, "LDA": -27.2, "HSE06": -24.2, "methods_agree_on_the_sign": "yes"}, "the polarisation that reverses by the tetragonal structure, in μC/cm²": {"r²SCAN+rVV10": -8.7, "r²SCAN": -8.5, "PBEsol": -8.4, "LDA": -8.9, "methods_agree_on_the_sign": "yes"}, "the polarisation that reverses across the cation planes, in μC/cm²": {"r²SCAN+rVV10": 2.5, "r²SCAN": 2.3, "PBEsol": 2.6, "LDA": 2.9, "methods_agree_on_the_sign": "yes"}}, "r²SCAN+rVV10_structure_at_the_top_by_the_tetragonal_structure": {"cell_A": [[10.463, 0.0, 0.0], [0.0, 10.14, 0.0], [0.0, 0.0, 10.126]], "fractional_positions": {"Gd": "0.0080 0.0034 0.0222; 0.4856 0.4947 0.5162", "Hf": "0.9944 0.0068 0.5308; 0.9948 0.2468 0.2852; 0.0116 0.2453 0.7720; 0.9907 0.5119 0.0129; 0.9842 0.5101 0.5367; 0.0038 0.7476 0.2837; 0.0140 0.7481 0.7760; 0.2522 0.0041 0.2725; 0.2652 0.0068 0.7710; 0.2646 0.2484 0.0157; 0.2481 0.2507 0.5092; 0.2599 0.5051 0.7798; 0.2454 0.7429 0.0349; 0.2362 0.7376 0.5205; 0.4937 0.0036 0.0253; 0.4844 0.9979 0.5247; 0.5191 0.2414 0.2758; 0.5190 0.2363 0.7799; 0.4911 0.5094 0.0302; 0.5193 0.7483 0.2713; 0.5096 0.7389 0.7750; 0.7659 0.0053 0.2797; 0.7648 0.0031 0.7797; 0.7479 0.2399 0.0314; 0.7345 0.2435 0.5343; 0.7643 0.5070 0.2785; 0.7551 0.5026 0.7777; 0.7448 0.7466 0.0271; 0.7342 0.7472 0.5308", "Si": "0.2515 0.4899 0.2644", "O": "0.1488 0.1552 0.1533; 0.1039 0.1272 0.3998; 0.1445 0.1125 0.6434; 0.1320 0.1393 0.8911; 0.1626 0.3759 0.3408; 0.0808 0.3539 0.6180; 0.1546 0.3901 0.9212; 0.1511 0.5817 0.1682; 0.0852 0.6379 0.4240; 0.1365 0.6090 0.6617; 0.1094 0.6366 0.9145; 0.0992 0.8392 0.1338; 0.1651 0.8653 0.3761; 0.0817 0.8512 0.6192; 0.1707 0.8685 0.8771; 0.4014 0.1472 0.1426; 0.3525 0.1103 0.4001; 0.3960 0.1408 0.6448; 0.3719 0.1305 0.8967; 0.3262 0.4138 0.1332; 0.3976 0.3491 0.3751; 0.3184 0.3923 0.6256; 0.4106 0.3811 0.8781; 0.4031 0.6569 0.1378; 0.3211 0.5938 0.3743; 0.3793 0.6445 0.6496; 0.3590 0.6297 0.9008; 0.3316 0.9107 0.1138; 0.4104 0.8705 0.3752; 0.3252 0.8990 0.6150; 0.4245 0.8929 0.8676; 0.6474 0.1096 0.1483; 0.6080 0.1128 0.4014; 0.6419 0.1042 0.6509; 0.6197 0.1080 0.9018; 0.5920 0.3584 0.1242; 0.6660 0.3595 0.3757; 0.5884 0.3461 0.6334; 0.6725 0.3513 0.8777; 0.6503 0.6092 0.1423; 0.6094 0.6194 0.3884; 0.6424 0.6147 0.6526; 0.6058 0.6069 0.8977; 0.5876 0.8556 0.1178; 0.6678 0.8614 0.3730; 0.5749 0.8483 0.6183; 0.6729 0.8477 0.8668; 0.8905 0.1360 0.1581; 0.8580 0.1445 0.4033; 0.8932 0.1393 0.6518; 0.8650 0.1428 0.8978; 0.8685 0.3816 0.1297; 0.9167 0.4028 0.3787; 0.8284 0.3976 0.6222; 0.9206 0.3994 0.8634; 0.8987 0.6332 0.1489; 0.8480 0.6432 0.3972; 0.8873 0.6446 0.6525; 0.8605 0.6306 0.9027; 0.8363 0.8852 0.1306; 0.9231 0.9056 0.3701; 0.8277 0.9038 0.6120; 0.9145 0.8915 0.8609"}}, "notes_on_the_results": {"doubts": ["On the route with the layers changing roles, in r²SCAN+rVV10, r²SCAN, PBEsol and LDA, an atom ends on another site than its own, as when it fills a vacancy. That hop is part of the route's energies and of the charge that it moves.", "In LDA the band with the layers changing roles settled on another way than in r²SCAN+rVV10, so its top (41.8 meV per formula unit) isn't counted as this route's barrier.", "In r²SCAN+rVV10 and PBEsol the band with the layers changing roles turns sharply at its highest image, which thus wasn't climbing when the band ended. So that barrier is only that image's height, and may be no saddle's.", "The structure found as the free path's top lies no higher than an end of its path in r²SCAN+rVV10 (19.5 meV per formula unit), so no barrier is given.", "r²SCAN+rVV10 found no saddle near the free path's top, which was only relaxed across PET-MAD's path, and wasn't relaxed in other functionals.", "The free path's top lies at 2.25 eV a cell in PET-MAD and 0.62 in r²SCAN+rVV10, where an atom has moved 0.83 Å from the path. So the search is a poor guide here, and it wasn't tested that this saddle still joins the two states."]}, "run_times": ["tighter r²SCAN+rVV10 relaxations of the phases in our DFT code, 13 runs (95 atoms): 71 to 651 s each on 8 vCPUs (AMD EPYC, Intel Xeon).", "one route's r²SCAN+rVV10 relaxations and elastic bands in our DFT code, with starts and steps from PET-MAD, 5 runs (95 atoms): 777 to 1,914 s each on 8 vCPUs (AMD EPYC, Intel Xeon).", "a search for paths with PET-MAD, and its r²SCAN+rVV10 saddles in our DFT code, 2 runs (95 atoms): 1,198 to 3,119 s each on 16 vCPUs (Intel Xeon).", "r²SCAN+rVV10 single points in our DFT code, with a search for lower electronic states and Bader charges (95 atoms): 1,778 s on 8 vCPUs (AMD EPYC).", "the phases, bands and saddle relaxed again in r²SCAN, in our DFT code, with steps from PET-MAD (95 atoms): 2,646 s on 8 vCPUs (AMD EPYC).", "tighter r²SCAN relaxations of the phases in our DFT code (95 atoms): 421 s on 8 vCPUs (Intel Xeon).", "r²SCAN single points in our DFT code, with a search for lower electronic states (95 atoms): 1,117 s on 8 vCPUs (Intel Xeon).", "the phases, bands and saddle relaxed again in PBEsol, in our DFT code, with steps from PET-MAD (95 atoms): 1,709 s on 8 vCPUs (Intel Xeon).", "tighter PBEsol relaxations of the phases in our DFT code (95 atoms): 194 s on 8 vCPUs (AMD EPYC).", "PBEsol single points in our DFT code, with a search for lower electronic states (95 atoms): 474 s on 8 vCPUs (AMD EPYC).", "the phases, bands and saddle relaxed again in LDA, in our DFT code, with steps from PET-MAD (95 atoms): 6,461 s on 8 vCPUs (Intel Xeon).", "tighter LDA relaxations of the phases in our DFT code (95 atoms): 202 s on 8 vCPUs (Intel Xeon).", "LDA single points in our DFT code, with a search for lower electronic states (95 atoms): 408 s on 8 vCPUs (AMD EPYC).", "HSE06 single points in our DFT code, with a search for lower electronic states (95 atoms): 4,550 s on 16 vCPUs (Intel Xeon).", "r²SCAN+rVV10 single points in our DFT code, with a search for lower electronic states and Berry phases (95 atoms): 3,964 s on 8 vCPUs (Intel Xeon).", "r²SCAN single points in our DFT code, with a search for lower electronic states and Berry phases (95 atoms): 4,392 s on 8 vCPUs (Intel Xeon).", "PBEsol single points in our DFT code, with a search for lower electronic states and Berry phases (95 atoms): 1,485 s on 8 vCPUs (AMD EPYC).", "LDA single points in our DFT code, with a search for lower electronic states and Berry phases (95 atoms): 1,634 s on 8 vCPUs (AMD EPYC).", "r²SCAN+rVV10 single points in our DFT code, with a search for lower electronic states, 3 runs (95 atoms): 335 to 604 s each on 8 vCPUs (Intel Xeon).", "HSE06 single points in our DFT code, with a search for lower electronic states (95 atoms): 93 s on one H100."]}